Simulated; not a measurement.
{"formula": "SrAu3Zn2", "space_group": "P6/mmm", "property": "Mössbauer parameters", "of": {"nucleus": "197Au"}, "method": {"name": "r²SCAN", "program": "dft", "known_error": "Those of linear gold(I) were 11 to 38% too small, and those of square-planar gold(III) up to 1.9 mm/s off, most of all where the measured one is near zero."}, "notes": ["Spin–orbit coupling is left out, which can move the gradients at and beside Au. In our tests it moved some heavy elements' by next to nothing, and Bi's in Bi₂Se₃ by over half.", "The line was fitted to shifts from −1.47 to +2.45 mm/s, so one outside that range may be further off."], "structure": {"cell": {"a": 5.868, "c": 4.055}, "sites": [["Sr", "1a", 0, 0, 0], ["Au", "3g", 0.5, 0, 0.5], ["Zn", "2c", "1/3", "2/3", 0]], "relaxed_in": "r²SCAN", "starting_structure": "a calculated one from the Alexandria database"}, "values": {"sites": {"Au": {"isomer_shift_mm_per_s": null, "quadrupole_splitting_mm_per_s": 1.55, "Vzz_1e21_V_per_m2": 13.6, "asymmetry": 0.69, "Vzz_axis": "at right angles to c"}}}, "ground_state": {"method": "r²SCAN", "program": "dft", "energy_above_hull_meV_per_atom": 54, "magnetic_order": "none"}, "notes_on_the_results": {"notes": ["The parameters are for atoms at rest. Velocities are for the γ ray of 77.3 keV. The splitting has the sign of eQVzz, for the ground level's tabulated quadrupole moment Q of +547 mb (Stone, IAEA, INDC(NDS)-0833, 2021).", "At Au the isomer shift comes out as +2.65 mm/s.", "By Löwdin's projections in the DFT code, Au's d orbitals hold 9.75 electrons, and dxy + dx²−y² − (dxz + dyz)/2 − dz² is −0.02, with z along the axis of Vzz. These counts move charge from anions to cations, so they compare only between sites with like neighbours, and to about 0.03 electron. A positive imbalance makes Vzz more positive, but uneven p orbitals, which aren't counted, often outweigh it.", "The isomer shift is against a source in Pt, from the density at the nucleus by a straight line that is fitted to the measured shifts of 12 sites. It misses those by nearly a fifth of their range, so the shift isn't given as a value.", "The remaining notes are on the crystal's structure and ground state.", "Another structure of this formula, one from Alexandria in space group Cmcm, lies 46 meV per atom below the crystal.", "Spin–orbit coupling takes the ground state's density of states at the Fermi level from 0.33 to 0.40 per eV per atom."]}, "run_times": {"this_property": ["r²SCAN single point with electric field gradients (6 atoms, 3,920 k-points): 82 s on 4 vCPUs (Intel Xeon).", "r²SCAN single point with electric field gradients on a coarser k-mesh as a check (6 atoms, 1,936 k-points): 15 s on 4 vCPUs (Intel Xeon).", "r²SCAN single point (6 atoms, 972 k-points): 19 s on 4 vCPUs (Intel Xeon).", "Together these used 7.7 vCPU-minutes."]}}